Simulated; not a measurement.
{"formula": "Ba2MgZn", "space_group": "Fm-3m", "property": "orbital make-up of the electronic states", "method": {"name": "r²SCAN, with Löwdin's projections of the states", "program": "our DFT code", "known_error": "In our tests on 61 crystals, our DFT code and VASP agreed within 0.05 eV on a centre and 1 point on a share nine times in ten, but another choice of orbitals often changes a share by 10 to 60% of itself, and typically moves a centre by 0.1 eV, or by 0.3 for an early metal's d and 0.7 for a metal's p."}, "notes": ["Our DFT code projects the states on free atoms' orbitals, made orthogonal by Löwdin's method, and our own script averages over energy, so counts and shares are approximate.", "A shell's centre is the mean energy of the middle 80% of its filled states, over all its element's atoms, and its marks are the means around their 10% and 90% points. Its count includes its share of the bonds, so a formally empty shell has one too.", "In our tests against measurement (in arXiv:1505.05245 and arXiv:2007.11150), r²SCAN put the d states of Zn and Cd 1.6 to 3.2 eV too high.", "Energies are from the Fermi level, and states are counted down to −17 eV. A shell may have gaps between its marks, so its centre is a mean and needn't be a level. Weight in a distant band can pull a mark far out, and the centre too.", "Densities of states are of both spins, and are converged to about 5%, except beside narrow peaks and in dips. Those at the Fermi level are averaged over about 0.1 eV, so beside a steep edge they take in its tail.", "The rest of the states lies in shells that aren't named, such as most elements' outer s, or in no orbital, as between the atoms. Most metals' empty p shells aren't projected on, so their neighbours' counts and shares take in part of that weight.", "The empty d shell of Ba is projected on for the shares, and not for the counts.", "The d shell of Ba is wide enough to take in part of the neighbours' states, so its weight at the Fermi level can be too high.", "These states are calculated without spin–orbit coupling, which would split Ba 5p."], "caution": "The crystal's structure or ground state is in some doubt; see the notes after the results.", "structure": {"cell": {"a": 8.47}, "sites": [["Ba", "8c", 0.25, 0.25, 0.25], ["Mg", "4a", 0, 0, 0], ["Zn", "4b", 0.5, 0.5, 0.5]], "relaxed_in": "r²SCAN", "starting_structure": "a calculated one from the Alexandria database"}, "values": {"filled_shells": {"Ba 5p": {"electrons_per_atom": 6.0, "centre_eV": -14.19, "lower_mark_eV": -14.4, "upper_mark_eV": -14.0}, "Zn 3d": {"electrons_per_atom": 10.0, "centre_eV": -7.1, "lower_mark_eV": -7.1, "upper_mark_eV": -7.1}}, "states_at_the_fermi_level_per_eV_per_atom": 0.73, "mean_states_per_eV_per_atom_in_ranges_from_the_fermi_level": {"−1.5 to 0 eV": 0.66, "−0.3 to 0 eV": 0.91, "0 to 0.3 eV": 0.75, "0 to 1.5 eV": 0.74}, "shares_at_the_fermi_level_percent": {"Ba 5d": 65, "the rest": 35}, "states_at_the_fermi_level_per_eV_per_atom_of_its_element": {"Ba 5d": 0.95, "Zn 3d": 0.004}}, "ground_state": {"method": "r²SCAN", "program": "our DFT code", "energy_above_hull_meV_per_atom": 73, "magnetic_order": "none"}, "notes_on_the_results": {"notes": ["Within 1.5 eV of the Fermi level the density of states, per eV and atom and averaged over about 0.1 eV, is highest (1.31) at −0.40 eV. It stays above half of that from −0.72 to +0.97 eV. Within 1.5 eV of the Fermi level it is lowest (0.11) at the lower end of that range.", "The remaining notes are on the crystal's structure and ground state.", "Another structure of this formula, one from Alexandria in space group P4/mmm, lies 37 meV per atom below the crystal."]}, "run_times": {"this_property": ["Our DFT code, r²SCAN single point with density of states, 2 runs (4 atoms, 7×7×7 k-mesh, 14×14×14 k-mesh for the density of states): 18 to 23 s each on 4 vCPUs (Intel Xeon).", "Of these, the runs added for the analysis of the shells (methods run: r²SCAN) used 72 vCPU-seconds.", "Of these, the runs added for the analysis of the Fermi level (methods run: r²SCAN) used 92 vCPU-seconds.", "A calculation may also rest on runs that weren't added for it."]}}